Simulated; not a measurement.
{"film": "silicon-rich hydrogenated amorphous silicon nitride (SiN:H) with 13% H", "guest": "Ag", "charge": "0", "method": "Plane-wave PAW DFT in our DFT code, at Γ, in fixed periodic cells with one added atom of the guest. Many starts were proposed by a learned potential, and r²SCAN found every structure here, with a cutoff of 330 eV, coarse grids and a held total spin. Energies are single points at those structures, with a free spin and the program's search for lower electronic states, in r²SCAN, r²SCAN+rVV10 and PBEsol at 570 eV, and in HSE06 and DD-PBE0 at 510 eV. (The cutoffs are smooth, and the program's warnings quote their upper ends, 10% higher.) Another method may prefer another site, spin or path than r²SCAN's. DD-PBE0 is PBE0 with 1/ε∞ of exact exchange, here 0.25. A full shell with a wide gap was tested for a magnetic state only in r²SCAN. There is no spin–orbit coupling, and no thermal or zero-point term. A cell's highest filled and lowest empty Kohn–Sham levels are given where they lie at the guest, shifted for its images, which can put them outside the gap.", "cells": "The film is modelled by 5 periodic cells, with no surface, which were chosen from 12 for a low energy and a wide gap. Each was built from chosen groups, with no dangling bond, by Wooten, Winer and Weaire's bond switching on our own rough springs, at a chosen 2.6 g/cm³, so its chemistry is assumed, and a deposited film has more defects. The learned potential PET-MAD-S 1.6 then relaxed each, with or without a brief anneal, and kept whichever of 50 or more local disturbances lowered it, and r²SCAN+rVV10 relaxed it to zero stress. This record uses 2 of them.", "check_against_measurements": "This film and charge haven't been checked. In the method's main check, which it missed, singly charged ions' barriers in SiO₂ and As₂Se₃ were about a quarter too low. Six looser comparisons were from 56% too low to 31% too high, and four disputed or doubtful measurements were missed by factors of 2 to 9.", "known_errors": "Cells' barriers scatter by a median 21% of their mean. A missed chain leaves a barrier too high, and a missed site too low. Searched twice as hard from another seed, 11 barriers under 2.8 eV moved by a mean of 7% (37% at worst). Higher ones are usually too high: 11 moved by a mean of 12% (39% at worst), mostly downwards. The RPA, at r²SCAN's structures, differed from 113 full shells' barriers by a mean of 4%, and VASP's r²SCAN from 14 barriers by 1%. In cells four times as large, 9 barriers at charge +1 moved by a mean of 1.4%, and 3 other saddles weren't found again. Real films have rarer and deeper traps, and other defects, than a few small cells do.", "film_alone": {"atoms_in_a_cell": {"Si": 52, "N": 56, "H": 16}, "density_g_per_cm3": 2.63, "r²SCAN_permittivity_at_Γ_as_a_median_of_three_cells": {"static": 7.06, "optical": 4.07}, "gap_at_Γ_eV": {"r²SCAN": 2.62, "r²SCAN+rVV10": 2.59, "PBEsol": 2.21, "HSE06": 3.29, "DD-PBE0": 4.03}, "flaws_summed_over_these_cells": {"Si with 3 bonds": 2}}, "definitions": "A cell's barrier is the highest top on the lowest chain of hops found that takes the guest from its lowest site to a site at least 10 Å away, and counts from the lowest site. The search, in r²SCAN, pulled the guest from the low sites in many directions, ran elastic bands between some of them, converged the saddles that mattered, and relaxed to both sides of each. The other methods were run only at the first site and r²SCAN's one or two highest tops, so they can miss their own highest. It's that atom's own barrier, with no field and no other defect. The charge is the whole cell's, and the barrier has no correction for its images. The film's strain energy is that of its atoms as they stand, with the guest taken away, over the untouched film. Its lasting change compares the last site with the first, each emptied and relaxed. Two of the film's atoms count as bonded up to 0.33 Å over their covalent radii's sum, unless both are Si, Ge, B or P and they share two or more N, O or C neighbours. A bond is listed as broken or made only if their distance also changes by over 0.5 Å, and a metal's contacts with metals, Si or Ge aren't listed.", "this_charge's_mean_energy_over_the_stablest_at_mid-gap_eV": {"r²SCAN": 0.42, "HSE06": 0.44}, "mean_barrier_eV": {"r²SCAN": 1.78, "r²SCAN+rVV10": 1.8, "PBEsol": 1.34, "HSE06": 1.64, "DD-PBE0": 1.66}, "methods_spread_percent_of_r²SCAN's": 26, "methods_agree_on_the_cells'_order": false, "rates": {"about": "log₁₀ of the rate a second of such a move, from each method's mean barrier, with an assumed prefactor of 10¹³ a second, no field, and the film and the charge unchanged. An error of 0.2 eV is 1.5 powers of ten at 400 °C.", "100 °C": {"r²SCAN": -11.0, "r²SCAN+rVV10": -11.3, "PBEsol": -5.1, "HSE06": -9.1, "DD-PBE0": -9.4, "r²SCAN's_slowest_and_fastest_cells": [-12.2, -9.7]}, "400 °C": {"r²SCAN": -0.3, "r²SCAN+rVV10": -0.5, "PBEsol": 3.0, "HSE06": 0.7, "DD-PBE0": 0.6, "r²SCAN's_slowest_and_fastest_cells": [-1.0, 0.4]}}, "by_cell": {"cell 1": {"search": "178 pulls and 10 bands met 61 sites and 13 converged saddles, in 7,287 force calls, of which the last 3,970 gained little or nothing.", "barrier_eV": {"r²SCAN": 1.87, "r²SCAN+rVV10": 1.9, "PBEsol": 1.31, "HSE06": 1.65, "DD-PBE0": 1.67}, "r²SCAN": {"lowest_site": {"film's_bonds_changed": {"broken": {"Si–N": 1}}, "neighbours_Å": "H 2.04, Si 2.48, N 2.50", "cell's_moment_μB": 1.0, "guest's_Hirshfeld_moment_μB": 0.23, "film's_strain_energy_eV": 1.75, "atoms_within_3.6_Å_of_the_guest_xyz": "H 0.56 1.52 -1.23; Si -2.30 -0.47 -0.82; N 1.37 0.45 2.04; H 2.32 0.11 1.89; N 0.21 2.85 1.00; N 0.35 -2.11 2.15; Si 0.30 -0.60 2.97; Si 0.84 2.91 -0.64; H 1.40 -2.77 -0.08; N -1.19 0.22 2.86; N -3.06 0.67 0.17; N 0.13 -2.53 -2.27; Si 1.26 2.22 2.25; H 2.77 -1.72 -1.18; Si 0.31 -3.44 -0.83; N -1.18 -3.37 0.04"}, "highest_top": {"distance_from_the_lowest_site_Å": 3.6, "film's_bonds_changed_since_then": {"made": {"Si–N": 1}}, "neighbours_Å": "H 1.86, N 2.30, Si 2.62, N 2.73, Si 2.79", "cell's_moment_μB": 1.0, "guest's_Hirshfeld_moment_μB": 0.28, "highest_filled_level": {"over_the_film's_valence_edge_eV": 1.69, "share_on_the_guest": 0.26}, "film's_strain_energy_eV": 0.99, "atoms_within_3.6_Å_of_the_guest_xyz": "H -1.41 -1.17 0.35; N 0.75 0.95 -1.96; Si 2.28 -0.05 1.30; H 0.74 1.95 -1.69; Si -2.50 -0.80 -0.62; N 1.06 0.29 2.50; Si -0.53 -0.40 2.71; N 2.56 1.18 0.09; H -0.74 -1.75 2.16; N -2.21 0.22 -1.95; Si -0.81 0.83 -2.76; H 0.30 -1.74 -2.48; Si 2.53 0.68 -1.59; N 2.49 -1.73 0.84; N -2.00 0.55 2.49; H -0.05 2.72 2.18"}, "hops": [{"top_eV": 1.03, "neighbours_at_the_top_Å": "H 2.04, H 2.36, N 2.38", "next_site_eV": 0.22, "neighbours_there_Å": "H 1.93, Si 2.82, Si 2.83", "guest_moves_Å": 1.3, "film's_largest_move_Å": 1.2, "lesser_sites_passed": 2}, {"top_eV": 1.87, "neighbours_at_the_top_Å": "H 1.86, N 2.30, Si 2.62, N 2.73, Si 2.79", "next_site_eV": 0.57, "neighbours_there_Å": "H 2.26, H 2.31, N 2.69", "guest_moves_Å": 6.3, "film's_largest_move_Å": 0.3, "lesser_sites_passed": 1}, {"top_eV": 1.19, "neighbours_at_the_top_Å": "H 1.77, N 2.50, N 2.51, Si 2.65", "next_site_eV": 0.43, "neighbours_there_Å": "N 2.49, N 2.63, Si 2.68, Si 2.76, Si 2.86", "guest_moves_Å": 5.2, "film's_largest_move_Å": 0.1, "lesser_sites_passed": 1}, {"top_eV": 1.34, "neighbours_at_the_top_Å": "N 2.46, N 2.53, N 2.65, N 2.73, Si 2.76", "next_site_eV": 0.69, "neighbours_there_Å": "H 1.96, N 2.51, N 2.57, N 2.72, Si 2.81", "guest_moves_Å": 3.9, "film's_largest_move_Å": 0.4}, {"top_eV": 1.16, "neighbours_at_the_top_Å": "H 1.92, H 2.30, N 2.43, N 2.74", "next_site_eV": 0.47, "neighbours_there_Å": "H 2.26, H 2.33", "guest_moves_Å": 8.1, "film's_largest_move_Å": 1.7, "lesser_sites_passed": 2}, {"top_eV": 1.18, "neighbours_at_the_top_Å": "H 2.06, N 2.34, N 2.54, Si 2.65, N 2.68", "next_site_eV": 0.87, "neighbours_there_Å": "N 2.32, N 2.54, Si 2.55, N 2.58, Si 2.67, Si 2.68, N 2.76, Si 2.96", "guest_moves_Å": 4.8, "film's_largest_move_Å": 1.7, "lesser_sites_passed": 1}], "film's_bonds_changed_at_the_end": {"made": {"Si–N": 1}}, "lasting_change_in_the_film_eV": 0.0}}, "cell 2": {"search": "237 pulls and 18 bands met 62 sites and 12 converged saddles, in 8,132 force calls, of which the last 3,977 gained little or nothing.", "barrier_eV": {"r²SCAN": 1.68, "r²SCAN+rVV10": 1.7, "PBEsol": 1.36, "HSE06": 1.63, "DD-PBE0": 1.65}, "r²SCAN": {"lowest_site": {"film's_bonds_changed": {"broken": {"Si–N": 2, "Si–Si": 1}, "made": {"Si–Si": 1, "Si–N": 1}}, "neighbours_Å": "N 2.13, Si 2.35, Si 2.37, Si 3.01", "cell's_moment_μB": 1.0, "guest's_Hirshfeld_moment_μB": 0.13, "highest_filled_level": {"over_the_film's_valence_edge_eV": 0.61, "share_on_the_guest": 0.14}, "lowest_empty_level": {"over_the_film's_valence_edge_eV": 1.8, "share_on_the_guest": 0.19}, "film's_strain_energy_eV": 3.1, "atoms_within_3.6_Å_of_the_guest_xyz": "N 1.98 0.40 -0.70; Si -0.76 -0.08 -2.22; Si -1.86 -1.32 0.63; N 1.43 -0.01 2.40; N -0.81 -2.05 1.88; Si -0.06 -0.84 2.89; Si 2.70 -1.09 -0.92; N -0.85 2.93 -0.68; N 2.53 -1.86 0.58; Si 2.14 1.81 -1.56; H -2.94 1.35 -0.44; N -0.76 -1.67 -2.83; N -1.10 0.52 3.15; N -2.18 0.79 -2.58; N -3.14 -0.43 1.45; N 0.77 2.85 1.97; Si 2.88 -0.86 1.89; Si 0.58 3.50 0.35"}, "highest_top": {"distance_from_the_lowest_site_Å": 10.4, "film's_bonds_changed_since_then": {"broken": {"Si–Si": 1, "Si–N": 1}, "made": {"Si–Si": 1, "Si–N": 1}}, "neighbours_Å": "N 2.27, Si 2.27, Si 2.37, Si 2.37, N 2.50, Si 2.66", "cell's_moment_μB": 1.0, "guest's_Hirshfeld_moment_μB": 0.2, "highest_filled_level": {"over_the_film's_valence_edge_eV": 0.87, "share_on_the_guest": 0.18}, "lowest_empty_level": {"over_the_film's_valence_edge_eV": 1.62, "share_on_the_guest": 0.18}, "film's_strain_energy_eV": 3.28, "atoms_within_3.6_Å_of_the_guest_xyz": "N 0.14 2.25 0.22; Si 0.65 -2.05 -0.73; Si -1.56 1.76 0.33; Si -1.65 -1.66 0.35; N 0.64 0.78 -2.29; Si 1.18 2.00 -1.30; H 0.11 -0.72 2.92; N -0.50 -3.01 0.23; H -2.27 1.98 -0.95; N -2.20 -1.53 2.00; N 2.88 1.67 -0.77; N 2.30 -2.50 -0.55; H 1.74 2.03 2.30; Si 1.06 3.08 1.49"}, "hops": [{"top_eV": 1.37, "neighbours_at_the_top_Å": "N 2.21, N 2.27, N 2.52, N 2.55, Si 2.56, Si 2.71", "next_site_eV": 0.68, "neighbours_there_Å": "N 2.19, N 2.29, N 2.35", "guest_moves_Å": 3.4, "film's_largest_move_Å": 1.0}, {"top_eV": 1.17, "neighbours_at_the_top_Å": "H 2.09, N 2.40", "next_site_eV": 1.0, "neighbours_there_Å": "H 1.92, H 2.19, N 2.41", "guest_moves_Å": 3.0, "film's_largest_move_Å": 0.6}, {"top_eV": 1.17, "neighbours_at_the_top_Å": "H 1.90, H 2.25, H 2.31", "next_site_eV": 0.95, "neighbours_there_Å": "H 1.91, H 1.93, N 2.42", "guest_moves_Å": 1.8, "film's_largest_move_Å": 1.0, "lesser_sites_passed": 1}, {"top_eV": 1.14, "neighbours_at_the_top_Å": "H 1.87, N 2.43, N 2.68", "next_site_eV": 0.98, "neighbours_there_Å": "H 1.95, H 2.13, N 2.43", "guest_moves_Å": 1.8, "film's_largest_move_Å": 0.4, "lesser_sites_passed": 1}, {"top_eV": 1.4, "neighbours_at_the_top_Å": "H 1.82, N 2.46", "next_site_eV": 0.69, "neighbours_there_Å": "H 1.84, H 2.26, N 2.32, N 2.75", "guest_moves_Å": 1.9, "film's_largest_move_Å": 0.8, "lesser_sites_passed": 1}, {"top_eV": 1.68, "neighbours_at_the_top_Å": "N 2.27, Si 2.27, Si 2.37, Si 2.37, N 2.50, Si 2.66", "next_site_eV": 0.47, "neighbours_there_Å": "H 2.10, H 2.11, N 2.58, Si 2.70", "guest_moves_Å": 4.9, "film's_largest_move_Å": 0.6, "lesser_sites_passed": 1}], "film's_bonds_changed_at_the_end": {"made": {"Si–Si": 1, "Si–N": 1}}, "lasting_change_in_the_film_eV": 0.0}}}, "doubts": ["Some of these results are doubtful; see the notes after them."], "notes_on_the_results": {"doubts": ["At the lowest site in cell 2, the guest binds to or undoes a flaw of the cell's own (Si with 3 bonds), which may hold some of the charge, and may be rarer in a real film.", "In cell 2 a clearly lower chain goes 9.5 Å, so the barrier depends much on the distance that is asked."]}, "run_times": ["further relaxations at one charge, in r²SCAN at the searches' cutoff, in our DFT code, 2 runs (125 atoms): 91 to 106 s each on one H100.", "a stretch of the search for hops, in r²SCAN at the searches' cutoff, in our DFT code, 2 runs (125 atoms): 1,258 to 1,566 s each on one H100.", "bands that could complete a lower chain, in r²SCAN at the searches' cutoff, in our DFT code, 2 runs (125 atoms): 25 to 73 s each on one H100.", "single points in r²SCAN, with the search for lower states, in our DFT code, 7 runs (124 to 125 atoms): 122 to 701 s each on 8 vCPUs (AMD EPYC 9755).", "single points in r²SCAN, then r²SCAN+rVV10, then PBEsol, with the search for lower states, in our DFT code, 4 runs (125 atoms): 183 to 276 s each on 8 vCPUs (AMD EPYC 9755).", "single points in HSE06, then DD-PBE0, with the search for lower states, in our DFT code, 4 runs (125 atoms): 25 to 47 s each on one H100.", "relaxations of the film with the guest taken out, in r²SCAN at the searches' cutoff, in our DFT code, 2 runs (124 atoms): 192 to 201 s each on 4 vCPUs (AMD EPYC 9755)."]}